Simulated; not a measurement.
{"formula": "Ti2Rh2In3", "space_group": "R-3m", "property": "optical response and colour of a metal", "method": {"name": "r²SCAN", "program": "dft", "known_error": "In our tests on 21 metals, its reflectance near 633 nm missed the measured one by 4 percentage points in the median, but by 19 to 28 in copper, TiN and AuAl₂, and in an earlier test by 38 in VN."}, "notes": ["The spectrum is that of independent particles, without local fields or spin–orbit coupling. The free electrons' damping isn't calculated, but taken as 0.1 eV. The transitions between bands are smeared by 0.1 eV, and their lifetimes, which would smooth peaks and dips, are left out.", "A reflectance is a flat surface's at normal incidence, and the colour is that of its mirror reflection in daylight. They and ε are means over polarisations. The film is free-standing and has that mean ε, and the sunlight is AM1.5G. The sphere is far smaller than the wavelength, and a value for a range is a mean over photon energy. The dip is the lowest clear local minimum from 390 to 750 nm, and its place is only rough.", "The lowest plasmon is taken as the first energy at which ε₁ rises through zero with an ε₂ under 2, or under 5 if that zero is sharp. The strongest peak of energy loss can lie far higher. Over 8 eV ε₁ often grazes zero, so the plasmon can be many eV wide, and another zero could have counted. Its energy hasn't been tested against measurement."], "structure": {"cell": {"a": 4.476, "c": 22.079}, "sites": [["Ti", "6c", 0, 0, 0.3847], ["Rh", "6c", 0, 0, 0.2636], ["In", "3a", 0, 0, 0], ["In", "6c", 0, 0, 0.1345]], "relaxed_in": "r²SCAN", "starting_structure": "a calculated one from the Alexandria database"}, "values": {"unscreened_plasma_energy_of_free_electrons_eV": 3.1, "least_unscreened_plasma_energy_over_polarisations_eV": 2.45, "polarisation_of_plasmon_and_onset": "along c", "lowest_plasmon_eV": 13.14, "interband_onset_eV": null, "reflectance_percent": {"450 nm": 48, "550 nm": 46, "633 nm": 52, "650 nm": 53}, "permittivity_at_633_nm": {"ε1": 2.2, "ε2": 20}, "dip_in_reflectance": {"wavelength_nm": 410, "reflectance_percent": 46}, "interband_ε2": {"0.5 eV": 23, "0.75 eV": 21, "1 eV": 22, "1.25 eV": 24, "1.5 eV": 32, "2 eV": 18, "3 eV": 16, "5 eV": 10}, "colour_CIELAB": {"L*": 74, "a*": 3, "b*": -1, "C*": 3}, "sunlight_absorbed_by_an_opaque_piece_percent": 48, "daylight_through_a_10_nm_film_percent": 26, "width_of_hyperbolic_range_eV": 0.0, "absorption_of_a_small_sphere_in_water_um2_per_um3": {"400 to 700 nm": 12, "700 to 1350 nm": 3.9}, "mean_interband_ε2_from_800_to_2500_nm": 24}, "ground_state": {"method": "r²SCAN", "program": "dft", "energy_above_hull_meV_per_atom": 63, "magnetic_order": "none"}, "notes_on_the_results": {"notes": ["The free electrons' plasma energy is 3.10 eV (2.4 across c and 4.1 along c). The plasmon is given for light polarised along c, where the crystal conducts best. That polarisation's ε₁ first rises through zero at 0.77 eV, but with an ε₂ of 30 that is too damped to count as a plasmon. The lowest zero that is sharp, or has little loss, is the plasmon at 13.14 eV.", "Up to 8 eV, the mean ε₂ of the transitions between bands has local peaks of 33 at 1.5 eV and 20 at 3.8 eV. For light polarised along c, the ε₂ of the transitions between bands is already over 1 at 0.3 eV, the lowest energy that is looked at, so no onset is given. A clear window, in which it stays under 1 just above the plasmon, is looked for only where the plasmon lies under 5 eV.", "At 633 nm, depending on the polarisation, it reflects 52% across c and 50% along c, a contrast of 2 points.", "The absorption of a small sphere of it in water has no strong, clear peak between 0.5 and 5 eV, but rises to 51 μm² per μm³ by 5 eV. The sphere's plasmon needs ε₁ near −3.5 and a small ε₂.", "From 0.38 eV to 0.77 eV, ε₁ is negative for one polarisation and positive for another, and that is the widest of several such stretches. But to count as hyperbolic it has to be larger in size than ε₂ in both, and no such range is 0.05 eV wide. Within that stretch it comes nearest at 0.52 eV, where ε is 13 + 19i across c and −32 + 47i along c."]}, "run_times": {"this_property": ["r²SCAN single point with independent-particle optics (7 atoms, 500 k-points, 107 bands, k·p interpolation between the k-points): 56 s on 4 vCPUs (AMD EPYC)."]}}